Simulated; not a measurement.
{"formula": "SrCu3Si2", "space_group": "C2/m", "property": "plasma frequency and Fermi velocity", "method": {"name": "r²SCAN", "program": "The DFT code and BoltzTraP2 26.3.1", "known_error": "In our tests on 28 metals, its plasma frequencies missed the measured ones by 13% in the median and were mostly too high, most of all in the magnets Fe and FeSn, at 1.7 and 2.6 times the measured."}, "notes": ["BoltzTraP2 interpolated the bands from 2118 irreducible k-points. The sums over the Fermi surface are at 300 K, without spin–orbit coupling. The plasma frequency is Drude's, unscreened. All electrons are taken to have one mean free path λ, which isn't calculated. Correlations that make electrons heavier are left out."], "structure": {"cell": {"a": 15.26, "b": 3.995, "c": 7.151, "beta": 113.35}, "sites": [["Sr", "4i", 0.1556, 0, 0.0737], ["Cu", "4i", 0.029, 0, 0.3597], ["Cu", "4i", 0.3158, 0, 0.5563], ["Cu", "4i", 0.412, 0, 0.3498], ["Si", "4i", 0.1798, 0, 0.6408], ["Si", "4i", 0.4803, 0, 0.8169]], "relaxed_in": "r²SCAN", "starting_structure": "a calculated one from the Alexandria database"}, "values": {"plasma_frequency_eV": 4.55, "rms_fermi_velocity_1e5_m_per_s": 5.68, "resistivity_times_mean_free_path_1e-16_ohm_m2": 14.3, "lowest_plasma_frequency_eV": 3.24, "highest_plasma_frequency_eV": 6.01, "resistivity_times_mean_free_path_along_best_axis_1e-16_ohm_m2": 8.64, "resistivity_times_mean_free_path_along_worst_axis_1e-16_ohm_m2": 26.0}, "ground_state": {"method": "r²SCAN", "program": "dft", "energy_above_hull_meV_per_atom": 54, "magnetic_order": "none"}, "notes_on_the_results": {"notes": ["The plasma frequency is 6.01 eV along b, 3.96 at 8° from the normal to the bc plane and 3.24 at 8° from c, with a root mean square of 4.55. On their own k-mesh, these sums have 0.41 states per eV and atom at the Fermi level.", "The resistivity times λ is 8.64 × 10⁻¹⁶ Ω m² along b, 18.1 at 5° from the normal to the bc plane and 26.0 at 5° from c, with a harmonic mean of 14.3."]}, "run_times": {"this_property": ["r²SCAN single point with band energies, 9 runs (12 atoms, 240 k-points): from 17 s (bands at 112 k-points) to 29 s (bands at 706 k-points) on 16 vCPUs (AMD EPYC), summing to 3.5 min.", "BoltzTraP2, band interpolation and Boltzmann transport, 4 runs (12 atoms, 6 bands): from 3 s (112 irreducible k-points) to 23 s (2,118 irreducible k-points) on 4 vCPUs (AMD EPYC), summing to 37 s.", "Together these used 59 vCPU-minutes."]}}